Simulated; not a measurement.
{"formula": "WIr3", "space_group": "P6_3/mmc", "property": "electric field gradients and quadrupole couplings", "method": {"name": "r²SCAN", "program": "dft", "known_error": "These runs use's own PAW data, which differ from the ground state's."}, "notes": ["The gradients are for atoms at rest. Vzz is the tensor's principal value of largest size. A coupling is the size of eQVzz/h, for the isotope's tabulated quadrupole moment Q (Stone, IAEA, INDC(NDS)-0833, 2021).", "Spin–orbit coupling is left out, which can move the gradients at and beside W and Ir. In our tests it moved some heavy elements' by next to nothing, and Bi's in Bi₂Se₃ by over half.", "We haven't compared a gradient at W with measurement, so the known error doesn't cover it."], "caution": "Some of these results are doubtful; see the notes after them.", "structure": {"cell": {"a": 5.507, "c": 4.399}, "sites": [["W", "2c", "1/3", "2/3", 0.25], ["Ir", "6h", 0.8336, 0.6672, 0.25]], "relaxed_in": "r²SCAN", "starting_structure": "a measured one from the Crystallography Open Database"}, "values": {"sites": {"W": {"Vzz_1e21_V_per_m2": -6.01, "asymmetry": 0.0}, "Ir": {"Vzz_1e21_V_per_m2": -4.76, "asymmetry": 0.28, "Vzz_axis": "along c", "isotope": "191Ir", "quadrupole_coupling_size_MHz": 93.9, "highest_NQR_line_MHz": 47.5}}}, "ground_state": {"method": "r²SCAN", "program": "dft", "energy_above_hull_meV_per_atom": 0, "magnetic_order": "none"}, "notes_on_the_results": {"notes": ["By Löwdin's projections in the DFT code, Ir's d orbitals hold 7.87 electrons, and dxy + dx²−y² − (dxz + dyz)/2 − dz² is +0.03, with z along the axis of Vzz. These counts move charge from anions to cations, so they compare only between sites with like neighbours, and to about 0.03 electron. A positive imbalance makes Vzz more positive, but uneven p orbitals, which aren't counted, often outweigh it.", "The gradient at Ir is less sure than the known error says.", "At W, a coarser mesh of k-points may change the gradient by up to a quarter, or by 0.04 × 10²¹ V/m² where it is small."]}, "run_times": {"this_property": ["r²SCAN single point with electric field gradients (8 atoms, 4,275 k-points): 42 s on 4 vCPUs (Intel Xeon).", "r²SCAN single point with electric field gradients on a coarser k-mesh as a check (8 atoms, 2,160 k-points): 42 s on 4 vCPUs (Intel Xeon).", "r²SCAN single point (8 atoms, 891 k-points): 10 s on 4 vCPUs (AMD EPYC).", "Together these used 6.3 vCPU-minutes."]}}